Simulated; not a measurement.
{"material": "ZrO2 with Tb on 12.5% of the cation sites and compensating vacancies on 3.12% of the O sites, stress-free", "series": ["ZrO2 with 4 X on cation sites and 2 anion vacancies, in a cell of 32 formula units, stress-free: the element X changes", "Fluorite oxides with 4 Tb on cation sites and 2 anion vacancies, in a cell of 32 formula units, stress-free: the host changes", "ZrO2 with 2n Tb on cation sites and n anion vacancies, in a cell of 32 formula units, stress-free: the number n changes"], "method": "Plane-wave PAW DFT in our DFT code, with static nuclei, in a neutral periodic cell of 32 formula units, Zr28Tb4O62. Structures were searched with the learned potential PET-MAD, which also proposed the steps, and relaxed on r²SCAN+rVV10's forces at the k-point (¼, ¼, ¼). Values in r²SCAN, PBEsol and LDA are each relaxed again in that functional, on its own lattice, and HSE06's are single points on the r²SCAN+rVV10 structures. Energies, gaps and charges are taken on four k-points that include Γ, after a search for lower electronic states, which also tries spin in the main method, and in the others if the gap is narrow. A gap is between the last filled and the first empty level there, a defect's included. The smooth cutoff is centred at 570 eV, or 510 eV in HSE06. The cell's edges are free and its angles held, but for the monoclinic phase's own. The polar phase's long axis is a, its polar and spacer layers alternate along b, and its polar axis is c. Space groups are those of the pure oxides. Each phase was tested for a plateau by relaxing its atoms further, towards 0.001 eV/Å, and then its cell if they moved, and any fall of over 0.5 meV per formula unit was kept. The cations are in one fixed quasi-random arrangement. The 4f shell of Tb is held in the core. VASP 6.6.1 repeated the r²SCAN+rVV10 points at (¼, ¼, ¼) and 600 eV. Coordinations are Hoppe's effective ones, with their weighted bond lengths. PET-MAD tried each compensating vacancy or guest anion on each site in turn, separately in each stress-free phase. With several such vacancies that reaches only a few of their arrangements, so a phase's lowest one may lie several to tens of meV per formula unit under the one that is given. The search for the tetragonal phase leans against forms in which Hf and Zr lose their eighth bond, and of two searches for a sevenfold phase, one that keeps it whole is preferred to one that half collapses. Two cells' levels are lined up by the mean electrostatic potential at their O atoms. There is no vibrational, surface or interface energy.", "known_errors": ["The checks against measurements give mean differences, for r²SCAN+rVV10 unless another method is named. Our marks were set beforehand. A value's is in brackets, and changes between compositions or stresses have to be within 50% of their size, with 80% going the right way.", "The polar phase's lattice constants, against measured ones of HfO2 with Ce, Y or Zr and of ZrO2: 0.6% off on 16 values (mark 1%). This met our marks.", "The HSE06 gap, against a film of Hf0.5Zr0.5O2: 6% too high on 1 value (mark 10%). This met our marks.", "The tetragonal phase's energy over the monoclinic's at 0 K, against the heats of that change in hot HfO2 and ZrO2: 28% too high on 2 values (mark 30%); the change is 98% off. This missed our marks.", "Whether the dopants with which one lab found a high remanent polarisation (Y, La, Sr, Ba, Nd, Sm and Er) favour polar over monoclinic HfO2, at 6.25%, more than those with a low one (Al, Ga, In, Mg, Co and Ni): 42 of 42 pairs go the right way. This met our marks. The order within either group wasn't tested.", "Which way HfO2's phases move with more Y, Sr, Ba, Mg or Ce, against experiment: 5 of 6 go the right way. This met our marks. The wrong one is Mg's.", "Other dopants weren't checked, nor the effects of vacancies or strain.", "VASP's r²SCAN+rVV10 differs by 6% on 23 energies (of 36 meV per formula unit on average).", "In undoped crystals, on 33 energies (of 47 meV per formula unit on average), the differences from the RPA are 6% for r²SCAN+rVV10, 33% for r²SCAN, 13% for PBEsol, 35% for LDA and 50% for HSE06.", "A doped cell's stress-free phases are searched twice, the second time harder. So a lower form may remain.", "Another quasi-random arrangement of the dopants changed 84 energies between phases by 24% on average, and 28 meV per formula unit at most."], "doubts": ["Some of these results are doubtful; see the notes after them."], "energy_over_the_polar_phase_meV_per_formula_unit": {"monoclinic (P2₁/c)": {"r²SCAN+rVV10": -26.4, "r²SCAN": -39.2, "PBEsol": -40.0, "LDA": -28.6, "HSE06": -50.2, "r²SCAN+rVV10 in VASP": -28.3, "methods_agree_on_the_sign": "yes"}, "antipolar orthorhombic (Pbca)": {"r²SCAN+rVV10": -16.9, "r²SCAN": -13.2, "PBEsol": -13.5, "LDA": -19.6, "HSE06": -11.3, "r²SCAN+rVV10 in VASP": -17.6, "methods_agree_on_the_sign": "yes"}, "tetragonal (P4₂/nmc)": {"r²SCAN+rVV10": -54.5, "r²SCAN": -44.5, "PBEsol": -49.5, "LDA": -73.1, "HSE06": -43.3, "r²SCAN+rVV10 in VASP": -54.7, "methods_agree_on_the_sign": "yes"}}, "lowest_of_these": {"r²SCAN+rVV10": "tetragonal", "r²SCAN": "tetragonal", "PBEsol": "tetragonal", "LDA": "tetragonal", "HSE06": "monoclinic", "r²SCAN+rVV10 in VASP": "tetragonal"}, "r²SCAN+rVV10_over_the_polar_phase_in_two_other_quasi_random_arrangements_searched_once_meV_per_formula_unit": [{"monoclinic": -6.2, "antipolar": -15.0, "tetragonal": -48.7}, {"monoclinic": -6.2, "antipolar": 1.3, "tetragonal": -37.8}], "changes": {"from": "ZrO2, stress-free", "the monoclinic (P2₁/c) phase's energy over the polar phase's, in meV per formula unit": {"r²SCAN+rVV10": 7.8, "r²SCAN": 11.2, "PBEsol": 12.7, "LDA": 10.9, "HSE06": 12.5, "methods_agree_on_the_sign": "yes"}, "the antipolar orthorhombic (Pbca) phase's energy over the polar phase's, in meV per formula unit": {"r²SCAN+rVV10": -3.1, "r²SCAN": -3.2, "PBEsol": -2.3, "LDA": -6.4, "HSE06": -3.9, "methods_agree_on_the_sign": "yes"}, "the tetragonal (P4₂/nmc) phase's energy over the polar phase's, in meV per formula unit": {"r²SCAN+rVV10": -81.3, "r²SCAN": -74.9, "PBEsol": -75.5, "LDA": -83.2, "HSE06": -75.0, "methods_agree_on_the_sign": "yes"}, "the polar phase's gap, in eV": {"r²SCAN+rVV10": -0.5, "r²SCAN": -0.44, "PBEsol": -0.39, "LDA": -0.43, "HSE06": -0.53, "methods_agree_on_the_sign": "yes"}, "the polar phase's last filled and first empty levels, in eV": {"HSE06": [0.01, -0.52]}}, "phases": {"polar orthorhombic (Pca2₁)": {"search": "PET-MAD relaxed 283 starts, of which 222 kept this phase, and r²SCAN+rVV10 refined 18.", "r²SCAN+rVV10": {"a_b_c_A": [5.29, 5.107, 5.161], "volume_per_cation_site_A3": 34.86, "by_element": {"Tb": {"coordination": 6.9, "bond_A": 2.318, "bader_charge_e": 2.21}, "Zr": {"coordination": 6.5, "bond_A": 2.137, "bader_charge_e": 2.68}, "O": {"coordination": 3.3, "bond_A": 2.15, "bader_charge_e": -1.35}}, "mean_anion_shifts_from_fluorite_A": {"tetragonal_along_a": 0.313, "polar_along_c": 0.241, "antipolar_along_c": 0.233}, "rms_shift_from_the_pure_phase_A": 0.17}, "r²SCAN": {"a_b_c_A": [5.305, 5.118, 5.174]}, "PBEsol": {"a_b_c_A": [5.275, 5.096, 5.147]}, "LDA": {"a_b_c_A": [5.226, 5.061, 5.109]}, "gap_eV": {"r²SCAN+rVV10": 3.9, "r²SCAN": 3.96, "PBEsol": 3.48, "LDA": 3.47, "HSE06": 4.99}, "lowest_sites_found": [{"what": "anion vacancy", "bonded_sites": ["Zr", "Zr", "Zr"], "nearest_dopant_A": 3.5, "nearest_vacancy_A": 7.0}, {"what": "anion vacancy", "bonded_sites": ["Zr", "Zr", "Zr"], "nearest_dopant_A": 4.4, "nearest_vacancy_A": 7.0}]}, "monoclinic (P2₁/c)": {"search": "PET-MAD relaxed 171 starts, of which 170 kept this phase, and r²SCAN+rVV10 refined 18.", "r²SCAN+rVV10": {"a_b_c_A": [5.332, 5.181, 5.245], "angles_deg": [90.0, 90.0, 98.8], "volume_per_cation_site_A3": 35.8, "by_element": {"Tb": {"coordination": 6.7, "bond_A": 2.301, "bader_charge_e": 2.2}, "Zr": {"coordination": 6.5, "bond_A": 2.136, "bader_charge_e": 2.67}, "O": {"coordination": 3.4, "bond_A": 2.15, "bader_charge_e": -1.35}}}, "r²SCAN": {"a_b_c_A": [5.358, 5.201, 5.249], "angles_deg": [90.0, 90.0, 99.0]}, "PBEsol": {"a_b_c_A": [5.327, 5.178, 5.23], "angles_deg": [90.0, 90.0, 99.2]}, "LDA": {"a_b_c_A": [5.276, 5.137, 5.195], "angles_deg": [90.0, 90.0, 99.1]}, "gap_eV": {"r²SCAN+rVV10": 3.99, "r²SCAN": 4.03, "PBEsol": 3.54, "LDA": 3.51, "HSE06": 5.09}, "last_filled_and_first_empty_levels'_shifts_from_the_polar_phase_eV": {"HSE06": [-0.05, 0.04]}, "lowest_sites_found": [{"what": "anion vacancy", "bonded_sites": ["Tb", "Zr", "Zr"], "nearest_dopant_A": 2.1, "nearest_vacancy_A": 5.5}, {"what": "anion vacancy", "bonded_sites": ["Zr", "Zr", "Zr"], "nearest_dopant_A": 3.6, "nearest_vacancy_A": 5.5}]}, "antipolar orthorhombic (Pbca)": {"search": "PET-MAD relaxed 171 starts, of which 171 kept this phase, and r²SCAN+rVV10 refined 18.", "r²SCAN+rVV10": {"a_b_c_A": [5.28, 5.088, 5.15], "volume_per_cation_site_A3": 34.58, "by_element": {"Tb": {"coordination": 6.8, "bond_A": 2.31, "bader_charge_e": 2.21}, "Zr": {"coordination": 6.6, "bond_A": 2.142, "bader_charge_e": 2.68}, "O": {"coordination": 3.4, "bond_A": 2.154, "bader_charge_e": -1.35}}}, "r²SCAN": {"a_b_c_A": [5.291, 5.101, 5.163]}, "PBEsol": {"a_b_c_A": [5.265, 5.077, 5.137]}, "LDA": {"a_b_c_A": [5.192, 5.056, 5.098]}, "gap_eV": {"r²SCAN+rVV10": 4.1, "r²SCAN": 4.13, "PBEsol": 3.64, "LDA": 3.68, "HSE06": 5.21}, "last_filled_and_first_empty_levels'_shifts_from_the_polar_phase_eV": {"HSE06": [-0.06, 0.15]}, "lowest_sites_found": [{"what": "anion vacancy", "bonded_sites": ["Tb", "Zr", "Zr"], "nearest_dopant_A": 2.0, "nearest_vacancy_A": 5.3}, {"what": "anion vacancy", "bonded_sites": ["Zr", "Zr", "Zr"], "nearest_dopant_A": 3.6, "nearest_vacancy_A": 5.3}]}, "tetragonal (P4₂/nmc)": {"search": "PET-MAD relaxed 171 starts, of which 171 kept this phase, and r²SCAN+rVV10 refined 18.", "r²SCAN+rVV10": {"a_b_c_A": [5.135, 5.134, 5.164], "volume_per_cation_site_A3": 34.03, "by_element": {"Tb": {"coordination": 7.8, "bond_A": 2.351, "bader_charge_e": 2.22}, "Zr": {"coordination": 6.7, "bond_A": 2.154, "bader_charge_e": 2.69}, "O": {"coordination": 3.5, "bond_A": 2.173, "bader_charge_e": -1.36}}, "rms_shift_from_the_pure_phase_A": 0.22, "share_of_Hf_and_Zr_with_eight_bonds_of_those_that_vacancies_allow": 0.9}, "r²SCAN": {"a_b_c_A": [5.149, 5.147, 5.181]}, "PBEsol": {"a_b_c_A": [5.121, 5.119, 5.146]}, "LDA": {"a_b_c_A": [5.078, 5.074, 5.095]}, "gap_eV": {"r²SCAN+rVV10": 4.42, "r²SCAN": 4.42, "PBEsol": 3.9, "LDA": 3.89, "HSE06": 5.57}, "last_filled_and_first_empty_levels'_shifts_from_the_polar_phase_eV": {"HSE06": [-0.04, 0.53]}, "lowest_sites_found": [{"what": "anion vacancy", "bonded_sites": ["Zr", "Zr", "Zr", "Zr"], "nearest_dopant_A": 4.2, "nearest_vacancy_A": 6.3}, {"what": "anion vacancy", "bonded_sites": ["Zr", "Zr", "Zr", "Zr"], "nearest_dopant_A": 4.2, "nearest_vacancy_A": 6.3}]}, "non-polar orthorhombic (Pbcn)": {"search": "PET-MAD relaxed 387 starts, of which 0 kept this phase, and r²SCAN+rVV10 refined 2.", "not_found": "In r²SCAN+rVV10 it relaxed to a structure nearer to the tetragonal phase. It ended 0.15 Å rms from the pure tetragonal phase, with 0 atoms over 0.7 Å from its sites, and 10% of the way to the antipolar phase. That end lies at -17.3 meV per formula unit from the polar phase."}}, "r²SCAN+rVV10_structure_of_the_polar_phase": {"cell_A": [[10.58, 0.0, 0.0], [0.0, 10.213, 0.0], [0.0, 0.0, 10.322]], "fractional_positions": {"Tb": "0.0079 0.0051 0.0076; 0.2384 0.5095 0.2590; 0.5048 0.5111 0.5040; 0.4891 0.7464 0.7535", "Zr": "0.0192 0.0048 0.4998; 0.0044 0.2347 0.2567; 0.9872 0.2397 0.7527; 0.0145 0.5045 0.9990; 0.0103 0.5052 0.5051; 0.9839 0.7398 0.2512; 0.9829 0.7385 0.7517; 0.2393 0.0030 0.2503; 0.2335 0.0082 0.7509; 0.2661 0.2375 0.9978; 0.2699 0.2400 0.5017; 0.2336 0.5062 0.7536; 0.2617 0.7369 0.9998; 0.2445 0.7418 0.5189; 0.5143 0.0046 0.9967; 0.5296 0.0333 0.5045; 0.4830 0.2405 0.2404; 0.4849 0.2470 0.7522; 0.5180 0.5041 0.9956; 0.4870 0.7405 0.2314; 0.7348 0.0113 0.2477; 0.7363 0.0066 0.7430; 0.7559 0.2337 0.9833; 0.7735 0.2473 0.4928; 0.7253 0.5270 0.2600; 0.7363 0.5069 0.7454; 0.7662 0.7373 0.9922; 0.7636 0.7471 0.5016", "O": "0.1428 0.1427 0.1314; 0.1262 0.1418 0.3803; 0.1374 0.1389 0.6261; 0.1182 0.1454 0.8731; 0.0528 0.4032 0.1744; 0.1755 0.4043 0.4448; 0.0656 0.4050 0.6832; 0.1793 0.4042 0.9317; 0.1250 0.6492 0.1251; 0.1034 0.6433 0.3858; 0.1250 0.6360 0.6326; 0.1147 0.6380 0.8762; 0.0698 0.9088 0.1972; 0.1910 0.9088 0.4274; 0.0744 0.8963 0.6663; 0.1822 0.8969 0.9155; 0.3869 0.1008 0.1225; 0.3794 0.0910 0.3746; 0.3915 0.1184 0.6238; 0.3662 0.1022 0.8731; 0.3288 0.3365 0.1641; 0.4185 0.3395 0.4048; 0.3202 0.3443 0.6744; 0.4325 0.3379 0.9257; 0.3924 0.6029 0.1258; 0.3691 0.6657 0.3833; 0.3630 0.6096 0.6323; 0.3625 0.5992 0.8838; 0.3190 0.8394 0.1794; 0.3272 0.8631 0.6548; 0.4281 0.8389 0.9448; 0.6354 0.1370 0.1171; 0.6264 0.1524 0.3694; 0.6402 0.1537 0.6193; 0.6139 0.1374 0.8681; 0.5963 0.3957 0.1671; 0.6859 0.4073 0.4184; 0.5703 0.4086 0.6874; 0.6817 0.4003 0.9209; 0.6311 0.6458 0.1221; 0.6173 0.6529 0.3655; 0.6426 0.6432 0.6227; 0.6232 0.6315 0.8797; 0.5703 0.9097 0.1748; 0.6655 0.9063 0.4157; 0.5787 0.9193 0.6585; 0.6756 0.8989 0.9127; 0.8743 0.1512 0.1333; 0.8733 0.1034 0.3754; 0.8901 0.1071 0.6238; 0.8582 0.1076 0.8702; 0.9285 0.3479 0.4083; 0.8237 0.3452 0.6658; 0.9256 0.3394 0.9294; 0.8748 0.5996 0.1286; 0.8609 0.6128 0.3794; 0.8836 0.6091 0.6261; 0.8668 0.5984 0.8748; 0.8251 0.8549 0.1627; 0.9272 0.8459 0.4251; 0.8223 0.8452 0.6711; 0.9241 0.8308 0.9175"}}, "notes_on_the_results": {"doubts": ["Of two searches for the stress-free polar phase, before any neutral vacancy was added, the less distorted cell was kept, which lay 16% of the way to another phase or variant. The other, at 28%, was 18 meV per formula unit lower in r²SCAN+rVV10."]}, "run_times": ["one phase's search with PET-MAD, and its r²SCAN+rVV10 relaxations in our DFT code, 20 runs (94 atoms): 921 to 6,040 s each on 8 vCPUs (AMD EPYC, AMD EPYC 9755, Intel Xeon).", "tighter r²SCAN+rVV10 relaxations of the phases in our DFT code, 12 runs (94 atoms): 49 to 85 s each on 8 vCPUs (AMD EPYC 9755).", "r²SCAN+rVV10 single points in our DFT code, with a search for lower electronic states and Bader charges (94 atoms): 1,109 s on 8 vCPUs (AMD EPYC 9755).", "the phases, bands and saddle relaxed again in r²SCAN, in our DFT code, with steps from PET-MAD (94 atoms): 315 s on 8 vCPUs (AMD EPYC 9755).", "tighter r²SCAN relaxations of the phases in our DFT code (94 atoms): 232 s on 8 vCPUs (AMD EPYC 9755).", "r²SCAN single points in our DFT code, with a search for lower electronic states (94 atoms): 351 s on 8 vCPUs (AMD EPYC 9755).", "the phases, bands and saddle relaxed again in PBEsol, in our DFT code, with steps from PET-MAD (94 atoms): 133 s on 8 vCPUs (AMD EPYC 9755).", "tighter PBEsol relaxations of the phases in our DFT code (94 atoms): 202 s on 8 vCPUs (AMD EPYC 9755).", "PBEsol single points in our DFT code, with a search for lower electronic states (94 atoms): 205 s on 8 vCPUs (AMD EPYC 9755).", "the phases, bands and saddle relaxed again in LDA, in our DFT code, with steps from PET-MAD (94 atoms): 257 s on 8 vCPUs (AMD EPYC 9755).", "tighter LDA relaxations of the phases in our DFT code (94 atoms): 154 s on 8 vCPUs (AMD EPYC 9755).", "LDA single points in our DFT code, with a search for lower electronic states (94 atoms): 242 s on 8 vCPUs (AMD EPYC 9755).", "HSE06 single points in our DFT code, with a search for lower electronic states (94 atoms): 38 s on one H100.", "r²SCAN+rVV10 single points in our DFT code, with a search for lower electronic states, 2 runs (94 atoms): 199 to 274 s each on 8 vCPUs (AMD EPYC 9755)."]}